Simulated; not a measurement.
{"material": "amorphous Ge₀.₉Al₀.₁O₁.₆₇N₀.₁₉ on Si", "family": "amorphous insulators on silicon, germanium and other cubic channels", "design": {"channel": "Si", "host": "Ge", "guest": "Al", "share": 0.1, "nitrogen": 0.1}, "what": "one periodic stack of amorphous Ge₀.₉Al₀.₁O₁.₆₇N₀.₁₉ and Si(001), with two interfaces", "formula": "Al4Ge40N10O87Si88", "method": "A stack is periodic, with two abrupt interfaces on Si(001), and has no native oxide, interlayer, hydrogen or fixed charge. The insulator has just enough extra anions to take the electrons of the faces' cut bonds. The insulator was melted and quenched between the faces by the learned potential PET-MAD, with every mass set to 25 u, under restraints that keep the channel whole, its back bonds free of anions, the anions apart and the film unpolarised. Then r²SCAN relaxed it for up to about eight steps at one k-point, with the channel's inner planes held, and lined up the two sides by the potentials at their atoms. The insulator's edges are medians over 6 cells of the glass alone, which PET-MAD quenched and r²SCAN relaxed. They are from PBE0 with 1/ε∞ of exact exchange, in one snapshot of PET-MAD's zero-point and 300 K vibrations. The channel's edges are HSE06's at r²SCAN's lattice, with the valence edge raised as spin–orbit coupling raises r²SCAN's. The code is our DFT code, but for the channel's lattice and spin–orbit shift and the glass's ε∞, which are VASP's.", "check_against_measurements": {"summary": "This method failed its check, against internal photoemission from one group on 12 channels and photoemission from seven groups on silicon. Between channels, a change in the insulator's conduction edge over the channel's valence edge was 0.68 eV off (root mean square), where 0.5 was allowed and predicting no change gives 0.70. A change of insulator was 0.69 eV off for electrons, against 0.64, and 0.87 for holes, against 0.92. Without silica, both were about twice as far off as predicting no change. Against internal photoemission, the conduction edges of insulators other than silica lay 0.5 eV too low on silicon, on average, and 0.5 eV too high on germanium. Barriers for holes were 0.7 eV too high on average, and Al₂O₃'s and HfO₂'s on silicon 0.9 to 2.3 eV too high. Nine of the alloy channels weren't compared, SiGe among them. The channel's gap, which the barrier for electrons subtracts, is unchecked, as are the density, the permittivity and the bonds.", "properties": {}}, "caveats": ["The potential feels no long-range field, and it sets where the ions near the interface end up, and so the interface's dipole. Melting eight pairs again in r²SCAN moved their mean barriers by up to 0.7 eV, and the standard errors leave that out.", "A stack has a gap if r²SCAN gives it over 0.3 eV at its one k-point. The others are averaged in, and the mean is unsound if they are the majority.", "By our own rule, a cell is partly crystallised if its cations' strongest Bragg peak is over half a perfect crystal's. Glassy ones have 0.15 to 0.4 of it, and some lie between.", "The hybrid's gaps of these glasses can miss those of real films by about 2 eV either way. Silica's is 9.9 eV against a measured 8.9 (Afanas'ev and Stesmans, 2000)."], "this_stack": {"electron_barrier_ev": null, "hole_barrier_ev": null, "r2scan_gap_at_one_k_point_ev": 0.036}, "mean_of_all_stacks": {"electron_barrier_ev": null, "hole_barrier_ev": null, "percent_with_a_gap": 10.0}, "partly_crystallised": false, "strongest_bragg_peak_of_the_cations": 0.168, "mean_atom_of_the_channel_faces": {"bonds_to_insulator_anions": 2.188, "bonds_to_insulator_cations": 0.0, "bonds_along_the_face": 0.0, "share_with_under_four_bonds": 0.0}, "largest_force_left_ev_angstrom": 0.08, "quench_ps": 14.7, "structure_from_learned_potential": {"lattice_angstrom": [[10.88, 0.0, 0.0], [0.0, 10.88, 0.0], [0.0, 0.0, 32.495]], "sites_fractional": [["Si", 0.0177, 0.0247, 0.4189], ["Si", 0.2206, 0.236, 0.4161], ["Si", 0.9925, 0.51, 0.4185], ["Si", 0.2866, 0.8355, 0.4394], ["Si", 0.5029, 0.0087, 0.4095], ["Si", 0.7014, 0.2165, 0.4208], ["Si", 0.5185, 0.5159, 0.421], ["Si", 0.7217, 0.725, 0.4083], ["Si", 0.1232, 0.3867, 0.3767], ["Si", 0.3653, 0.131, 0.374], ["Si", 0.1373, 0.8728, 0.3821], ["Si", 0.376, 0.6213, 0.3776], ["Si", 0.6155, 0.3694, 0.3774], ["Si", 0.8677, 0.1292, 0.3798], ["Si", 0.6236, 0.877, 0.371], ["Si", 0.869, 0.6169, 0.3714], ["Si", 0.9957, 0.2543, 0.3366], ["Si", 0.2468, 0.9965, 0.3346], ["Si", 0.005, 0.751, 0.3369], ["Si", 0.2524, 0.5026, 0.3349], ["Si", 0.4951, 0.2507, 0.3337], ["Si", 0.7552, 0.0032, 0.3341], ["Si", 0.4946, 0.7459, 0.3341], ["Si", 0.7429, 0.49, 0.3334], ["Si", 0.125, 0.125, 0.293], ["Si", 0.375, 0.375, 0.293], ["Si", 0.125, 0.625, 0.293], ["Si", 0.375, 0.875, 0.293], ["Si", 0.625, 0.125, 0.293], ["Si", 0.875, 0.375, 0.293], ["Si", 0.625, 0.625, 0.293], ["Si", 0.875, 0.875, 0.293], ["Si", 0.0, 0.0, 0.2511], ["Si", 0.25, 0.25, 0.2511], ["Si", 0.0, 0.5, 0.2511], ["Si", 0.25, 0.75, 0.2511], ["Si", 0.5, 0.0, 0.2511], ["Si", 0.75, 0.25, 0.2511], ["Si", 0.5, 0.5, 0.2511], ["Si", 0.75, 0.75, 0.2511], ["Si", 0.125, 0.375, 0.2093], ["Si", 0.375, 0.125, 0.2093], ["Si", 0.125, 0.875, 0.2093], ["Si", 0.375, 0.625, 0.2093], ["Si", 0.625, 0.375, 0.2093], ["Si", 0.875, 0.125, 0.2093], ["Si", 0.625, 0.875, 0.2093], ["Si", 0.875, 0.625, 0.2093], ["Si", 0.0, 0.25, 0.1674], ["Si", 0.25, 0.0, 0.1674], ["Si", 0.0, 0.75, 0.1674], ["Si", 0.25, 0.5, 0.1674], ["Si", 0.5, 0.25, 0.1674], ["Si", 0.75, 0.0, 0.1674], ["Si", 0.5, 0.75, 0.1674], ["Si", 0.75, 0.5, 0.1674], ["Si", 0.125, 0.125, 0.1256], ["Si", 0.375, 0.375, 0.1256], ["Si", 0.125, 0.625, 0.1256], ["Si", 0.375, 0.875, 0.1256], ["Si", 0.625, 0.125, 0.1256], ["Si", 0.875, 0.375, 0.1256], ["Si", 0.625, 0.625, 0.1256], ["Si", 0.875, 0.875, 0.1256], ["Si", 0.0017, 0.9994, 0.0846], ["Si", 0.2541, 0.2483, 0.0819], ["Si", 0.9998, 0.5039, 0.0789], ["Si", 0.2451, 0.754, 0.0823], ["Si", 0.4982, 0.9983, 0.0841], ["Si", 0.7473, 0.2613, 0.0825], ["Si", 0.5064, 0.4958, 0.0831], ["Si", 0.7482, 0.7511, 0.085], ["Si", 0.1423, 0.3808, 0.0377], ["Si", 0.3749, 0.1145, 0.0397], ["Si", 0.1102, 0.8747, 0.0384], ["Si", 0.3911, 0.6369, 0.0459], ["Si", 0.6295, 0.3812, 0.0348], ["Si", 0.8673, 0.1211, 0.0483], ["Si", 0.6308, 0.8806, 0.0434], ["Si", 0.8671, 0.6414, 0.0399], ["Si", 0.0869, 0.2676, 0.9772], ["Si", 0.2125, 0.0231, 0.9972], ["Si", 0.9373, 0.806, 0.9953], ["Si", 0.2746, 0.5191, 0.0027], ["Si", 0.5362, 0.201, 0.9992], ["Si", 0.7518, 0.0117, 0.0021], ["Si", 0.5134, 0.753, 0.0002], ["Si", 0.6736, 0.5206, 0.9743], ["Ge", 0.916, 0.4459, 0.9279], ["O", 0.9308, 0.8388, 0.8843], ["O", 0.3711, 0.9452, 0.8773], ["O", 0.0501, 0.9571, 0.5398], ["O", 0.8457, 0.7217, 0.6427], ["Ge", 0.1623, 0.1503, 0.5671], ["O", 0.308, 0.5517, 0.8563], ["O", 0.3467, 0.7607, 0.6621], ["Ge", 0.0179, 0.8153, 0.8404], ["O", 0.8153, 0.5368, 0.9551], ["Ge", 0.9157, 0.038, 0.7907], ["O", 0.7112, 0.7306, 0.7722], ["Ge", 0.4126, 0.6723, 0.8561], ["O", 0.4946, 0.1891, 0.7475], ["O", 0.9268, 0.8798, 0.8011], ["O", 0.6559, 0.3887, 0.8383], ["O", 0.6864, 0.9946, 0.6068], ["N", 0.138, 0.3929, 0.8302], ["O", 0.9005, 0.3159, 0.5281], ["O", 0.7244, 0.2837, 0.4657], ["Ge", 0.6676, 0.0389, 0.6585], ["Ge", 0.2923, 0.4443, 0.8161], ["Al", 0.8136, 0.6243, 0.7537], ["Ge", 0.7759, 0.4936, 0.8402], ["O", 0.3248, 0.2399, 0.6889], ["O", 0.9028, 0.7789, 0.52], ["O", 0.0667, 0.5322, 0.9145], ["O", 0.4151, 0.9128, 0.4354], ["O", 0.9707, 0.5188, 0.6681], ["O", 0.4945, 0.8344, 0.599], ["O", 0.3413, 0.4708, 0.9617], ["N", 0.9009, 0.4343, 0.8716], ["O", 0.8211, 0.0504, 0.6734], ["O", 0.0493, 0.6556, 0.8339], ["O", 0.6856, 0.662, 0.5745], ["Ge", 0.5096, 0.4577, 0.5222], ["N", 0.2436, 0.9911, 0.9454], ["O", 0.7454, 0.4663, 0.6302], ["Ge", 0.3424, 0.8584, 0.9236], ["O", 0.173, 0.2556, 0.9357], ["Ge", 0.4133, 0.2455, 0.5842], ["O", 0.9346, 0.6935, 0.7289], ["O", 0.2129, 0.215, 0.7785], ["O", 0.7328, 0.5346, 0.7131], ["O", 0.5597, 0.1444, 0.8455], ["O", 0.2853, 0.3032, 0.4552], ["Ge", 0.0485, 0.5084, 0.8571], ["O", 0.4228, 0.8371, 0.9711], ["N", 0.848, 0.2976, 0.7087], ["O", 0.6524, 0.4131, 0.5438], ["O", 0.3163, 0.7029, 0.4613], ["Ge", 0.678, 0.0322, 0.845], ["O", 0.5708, 0.9212, 0.679], ["O", 0.4289, 0.356, 0.886], ["O", 0.7588, 0.0687, 0.7992], ["O", 0.0124, 0.6217, 0.4536], ["O", 0.7607, 0.6497, 0.8539], ["Ge", 0.5269, 0.3013, 0.8502], ["O", 0.465, 0.2388, 0.9585], ["O", 0.7905, 0.7717, 0.4499], ["O", 0.2392, 0.7864, 0.7375], ["N", 0.3983, 0.3393, 0.5369], ["Ge", 0.5565, 0.7405, 0.5527], ["O", 0.9541, 0.3199, 0.958], ["O", 0.2446, 0.9918, 0.673], ["O", 0.2652, 0.0274, 0.5524], ["O", 0.4502, 0.7358, 0.9018], ["O", 0.9452, 0.9737, 0.4594], ["Ge", 0.2234, 0.8359, 0.6854], ["Ge", 0.9172, 0.9386, 0.5108], ["Al", 0.3687, 0.1742, 0.7803], ["O", 0.0106, 0.1539, 0.586], ["Al", 0.8375, 0.4393, 0.6791], ["O", 0.9378, 0.3903, 0.4437], ["N", 0.2619, 0.2085, 0.6083], ["O", 0.7675, 0.2348, 0.5957], ["Ge", 0.7706, 0.3102, 0.7598], ["O", 0.9797, 0.1611, 0.8194], ["N", 0.5814, 0.8803, 0.5252], ["Ge", 0.1273, 0.2219, 0.8236], ["Ge", 0.2614, 0.3509, 0.5059], ["O", 0.1724, 0.6239, 0.9883], ["O", 0.5025, 0.1207, 0.5675], ["O", 0.6475, 0.1058, 0.9836], ["O", 0.0061, 0.0747, 0.9091], ["O", 0.9667, 0.0635, 0.7408], ["O", 0.6188, 0.6263, 0.4239], ["O", 0.1178, 0.1336, 0.43], ["O", 0.7616, 0.036, 0.8908], ["Ge", 0.5666, 0.5618, 0.7031], ["Ge", 0.483, 0.2521, 0.6995], ["O", 0.4999, 0.4597, 0.4675], ["O", 0.6014, 0.1061, 0.4311], ["Ge", 0.8762, 0.1851, 0.5587], ["Ge", 0.8795, 0.6735, 0.4804], ["Ge", 0.3035, 0.9288, 0.8297], ["O", 0.1449, 0.9108, 0.833], ["O", 0.0896, 0.7749, 0.6634], ["Ge", 0.9261, 0.1518, 0.6976], ["N", 0.5794, 0.6522, 0.656], ["O", 0.0943, 0.1241, 0.9938], ["Ge", 0.306, 0.6442, 0.5117], ["Ge", 0.1659, 0.1057, 0.9131], ["O", 0.2343, 0.7563, 0.5428], ["O", 0.822, 0.0564, 0.5304], ["Ge", 0.9678, 0.6775, 0.6773], ["O", 0.4088, 0.3239, 0.8091], ["O", 0.6135, 0.6579, 0.9792], ["N", 0.4569, 0.614, 0.5355], ["O", 0.2908, 0.5362, 0.7711], ["Ge", 0.6676, 0.3593, 0.5949], ["O", 0.347, 0.7681, 0.8124], ["O", 0.2143, 0.7548, 0.9085], ["O", 0.5357, 0.632, 0.8245], ["O", 0.8315, 0.4958, 0.7883], ["O", 0.5158, 0.3437, 0.612], ["Ge", 0.4987, 0.7993, 0.653], ["Ge", 0.2202, 0.1501, 0.6614], ["O", 0.9896, 0.746, 0.9528], ["Ge", 0.6613, 0.7377, 0.8221], ["O", 0.6152, 0.8835, 0.8382], ["Ge", 0.1964, 0.9047, 0.5268], ["Ge", 0.8895, 0.9655, 0.9155], ["O", 0.064, 0.1809, 0.6705], ["Ge", 0.7196, 0.6381, 0.6259], ["O", 0.6001, 0.449, 0.9392], ["O", 0.2196, 0.5082, 0.5064], ["O", 0.2122, 0.1411, 0.8617], ["O", 0.5158, 0.4115, 0.6995], ["Ge", 0.835, 0.3842, 0.4853], ["Ge", 0.3425, 0.6859, 0.7616], ["Al", 0.4535, 0.3835, 0.9379], ["O", 0.5864, 0.1777, 0.6658], ["O", 0.4805, 0.6642, 0.7341], ["O", 0.2053, 0.9122, 0.4733], ["N", 0.8463, 0.9231, 0.9694], ["O", 0.1506, 0.2505, 0.5247], ["O", 0.3667, 0.0189, 0.793], ["Ge", 0.1227, 0.6697, 0.9409], ["O", 0.7973, 0.5403, 0.494], ["Ge", 0.5702, 0.976, 0.5696]]}, "structure_after_r2scan": {"lattice_angstrom": [[10.88, 0.0, 0.0], [0.0, 10.88, 0.0], [0.0, 0.0, 32.495]], "sites_fractional": [["Si", 0.0169, 0.0265, 0.4198], ["Si", 0.2196, 0.2345, 0.4165], ["Si", 0.9926, 0.5083, 0.4193], ["Si", 0.2837, 0.8357, 0.4395], ["Si", 0.5009, 0.0081, 0.411], ["Si", 0.6997, 0.2147, 0.4219], ["Si", 0.519, 0.5161, 0.4215], ["Si", 0.7191, 0.7243, 0.4109], ["Si", 0.1243, 0.387, 0.3773], ["Si", 0.3649, 0.1305, 0.3747], ["Si", 0.1353, 0.8747, 0.3828], ["Si", 0.3746, 0.6217, 0.3785], ["Si", 0.6158, 0.3686, 0.3783], ["Si", 0.8661, 0.1284, 0.3801], ["Si", 0.6225, 0.876, 0.3728], ["Si", 0.8661, 0.6167, 0.3734], ["Si", 0.9952, 0.2541, 0.3369], ["Si", 0.2467, 0.9966, 0.3349], ["Si", 0.0038, 0.7495, 0.3376], ["Si", 0.2532, 0.5025, 0.335], ["Si", 0.4948, 0.2502, 0.334], ["Si", 0.7532, 0.0016, 0.3345], ["Si", 0.4951, 0.7454, 0.3347], ["Si", 0.7429, 0.4903, 0.3338], ["Si", 0.125, 0.125, 0.293], ["Si", 0.375, 0.375, 0.293], ["Si", 0.125, 0.625, 0.293], ["Si", 0.375, 0.875, 0.293], ["Si", 0.625, 0.125, 0.293], ["Si", 0.875, 0.375, 0.293], ["Si", 0.625, 0.625, 0.293], ["Si", 0.875, 0.875, 0.293], ["Si", 0.0, 0.0, 0.2511], ["Si", 0.25, 0.25, 0.2511], ["Si", 0.0, 0.5, 0.2511], ["Si", 0.25, 0.75, 0.2511], ["Si", 0.5, 0.0, 0.2511], ["Si", 0.75, 0.25, 0.2511], ["Si", 0.5, 0.5, 0.2511], ["Si", 0.75, 0.75, 0.2511], ["Si", 0.125, 0.375, 0.2093], ["Si", 0.375, 0.125, 0.2093], ["Si", 0.125, 0.875, 0.2093], ["Si", 0.375, 0.625, 0.2093], ["Si", 0.625, 0.375, 0.2093], ["Si", 0.875, 0.125, 0.2093], ["Si", 0.625, 0.875, 0.2093], ["Si", 0.875, 0.625, 0.2093], ["Si", 0.0, 0.25, 0.1674], ["Si", 0.25, 0.0, 0.1674], ["Si", 0.0, 0.75, 0.1674], ["Si", 0.25, 0.5, 0.1674], ["Si", 0.5, 0.25, 0.1674], ["Si", 0.75, 0.0, 0.1674], ["Si", 0.5, 0.75, 0.1674], ["Si", 0.75, 0.5, 0.1674], ["Si", 0.125, 0.125, 0.1256], ["Si", 0.375, 0.375, 0.1256], ["Si", 0.125, 0.625, 0.1256], ["Si", 0.375, 0.875, 0.1256], ["Si", 0.625, 0.125, 0.1256], ["Si", 0.875, 0.375, 0.1256], ["Si", 0.625, 0.625, 0.1256], ["Si", 0.875, 0.875, 0.1256], ["Si", 0.0024, 0.9988, 0.0847], ["Si", 0.255, 0.247, 0.0824], ["Si", 0.9986, 0.5039, 0.0791], ["Si", 0.2461, 0.7519, 0.083], ["Si", 0.4992, 0.9971, 0.0847], ["Si", 0.75, 0.2585, 0.0831], ["Si", 0.5075, 0.4937, 0.0838], ["Si", 0.7514, 0.7477, 0.0852], ["Si", 0.1407, 0.3785, 0.039], ["Si", 0.3758, 0.1129, 0.0408], ["Si", 0.112, 0.87, 0.0393], ["Si", 0.391, 0.6339, 0.0471], ["Si", 0.6293, 0.3756, 0.0365], ["Si", 0.879, 0.129, 0.047], ["Si", 0.6323, 0.8778, 0.0452], ["Si", 0.8577, 0.6301, 0.038], ["Si", 0.0844, 0.2606, 0.9807], ["Si", 0.217, 0.0175, 0.0001], ["Si", 0.9396, 0.7979, 0.9975], ["Si", 0.2758, 0.5136, 0.0045], ["Si", 0.5369, 0.1987, 0.0012], ["Si", 0.7552, 0.0102, 0.0058], ["Si", 0.5165, 0.7491, 0.0031], ["Si", 0.6826, 0.519, 0.9799], ["Ge", 0.916, 0.4368, 0.9297], ["O", 0.924, 0.8342, 0.8844], ["O", 0.3779, 0.9387, 0.8801], ["O", 0.0504, 0.9604, 0.5406], ["O", 0.8438, 0.7138, 0.6437], ["Ge", 0.157, 0.142, 0.5673], ["O", 0.31, 0.543, 0.8585], ["O", 0.3467, 0.7567, 0.6647], ["Ge", 0.0212, 0.8094, 0.8429], ["O", 0.8212, 0.5336, 0.9567], ["Ge", 0.9187, 0.0313, 0.7927], ["O", 0.7179, 0.7212, 0.7757], ["Ge", 0.4144, 0.664, 0.859], ["O", 0.4922, 0.1808, 0.7481], ["O", 0.9385, 0.8735, 0.8013], ["O", 0.663, 0.3707, 0.8392], ["O", 0.6873, 0.9869, 0.6077], ["N", 0.1421, 0.3847, 0.8328], ["O", 0.8964, 0.3143, 0.5302], ["O", 0.7254, 0.2807, 0.4671], ["Ge", 0.6675, 0.0333, 0.6588], ["Ge", 0.2961, 0.4353, 0.8183], ["Al", 0.8143, 0.6136, 0.7548], ["Ge", 0.7798, 0.4796, 0.8417], ["O", 0.3237, 0.2333, 0.6894], ["O", 0.9092, 0.7772, 0.521], ["O", 0.0678, 0.5263, 0.9163], ["O", 0.412, 0.9152, 0.4382], ["O", 0.9685, 0.5105, 0.6681], ["O", 0.4921, 0.83, 0.5996], ["O", 0.3465, 0.4663, 0.9642], ["N", 0.9061, 0.4238, 0.873], ["O", 0.8197, 0.0422, 0.6754], ["O", 0.0504, 0.649, 0.8362], ["O", 0.682, 0.6586, 0.5752], ["Ge", 0.5055, 0.4527, 0.5222], ["N", 0.249, 0.9872, 0.948], ["O", 0.7397, 0.4601, 0.6312], ["Ge", 0.345, 0.8535, 0.9264], ["O", 0.1696, 0.2504, 0.9387], ["Ge", 0.4082, 0.2406, 0.5848], ["O", 0.9348, 0.6815, 0.7295], ["O", 0.2146, 0.2044, 0.7809], ["O", 0.7322, 0.5259, 0.714], ["O", 0.5623, 0.1324, 0.8495], ["O", 0.2858, 0.2973, 0.4564], ["Ge", 0.0525, 0.5013, 0.8593], ["O", 0.4273, 0.8337, 0.9735], ["N", 0.8462, 0.2922, 0.7094], ["O", 0.6471, 0.409, 0.5452], ["O", 0.314, 0.7026, 0.4617], ["Ge", 0.683, 0.0229, 0.849], ["O", 0.5676, 0.9184, 0.6796], ["O", 0.441, 0.3568, 0.8884], ["O", 0.7625, 0.06, 0.8031], ["O", 0.0154, 0.6194, 0.455], ["O", 0.7646, 0.6346, 0.8561], ["Ge", 0.5307, 0.2897, 0.8527], ["O", 0.4675, 0.234, 0.9597], ["O", 0.7907, 0.7712, 0.4524], ["O", 0.2395, 0.7811, 0.74], ["N", 0.3941, 0.3351, 0.5381], ["Ge", 0.5526, 0.7353, 0.5525], ["O", 0.9509, 0.3131, 0.9617], ["O", 0.2391, 0.9867, 0.676], ["O", 0.2647, 0.0215, 0.5538], ["O", 0.4506, 0.7272, 0.9049], ["O", 0.9429, 0.9792, 0.4608], ["Ge", 0.2215, 0.8298, 0.6878], ["Ge", 0.9169, 0.9371, 0.5115], ["Al", 0.37, 0.1649, 0.7821], ["O", 0.0071, 0.152, 0.588], ["Al", 0.8349, 0.4322, 0.6788], ["O", 0.9434, 0.388, 0.4459], ["N", 0.2582, 0.1993, 0.6089], ["O", 0.7654, 0.2303, 0.5976], ["Ge", 0.7629, 0.3064, 0.7589], ["O", 0.983, 0.1522, 0.8221], ["N", 0.5793, 0.8761, 0.5259], ["Ge", 0.1301, 0.2146, 0.8261], ["Ge", 0.2577, 0.3455, 0.5064], ["O", 0.1722, 0.6169, 0.9897], ["O", 0.5053, 0.1174, 0.5716], ["O", 0.6494, 0.1032, 0.9871], ["O", 0.0091, 0.0644, 0.9122], ["O", 0.9635, 0.0624, 0.7426], ["O", 0.6185, 0.6261, 0.4291], ["O", 0.1165, 0.1343, 0.4322], ["O", 0.7636, 0.0322, 0.8952], ["Ge", 0.5654, 0.5558, 0.7042], ["Ge", 0.4815, 0.245, 0.7001], ["O", 0.4955, 0.4554, 0.4678], ["O", 0.5989, 0.1055, 0.4334], ["Ge", 0.8734, 0.1819, 0.5598], ["Ge", 0.882, 0.6713, 0.4813], ["Ge", 0.3078, 0.921, 0.833], ["O", 0.1493, 0.9048, 0.8387], ["O", 0.0903, 0.7646, 0.6651], ["Ge", 0.9241, 0.1464, 0.6985], ["N", 0.5796, 0.6488, 0.6576], ["O", 0.0976, 0.1168, 0.9966], ["Ge", 0.3022, 0.6407, 0.5114], ["Ge", 0.1678, 0.1, 0.9163], ["O", 0.2309, 0.7518, 0.5434], ["O", 0.8192, 0.0509, 0.533], ["Ge", 0.9667, 0.6684, 0.6777], ["O", 0.4111, 0.3111, 0.8123], ["O", 0.616, 0.6551, 0.9818], ["N", 0.4532, 0.6096, 0.5356], ["O", 0.2966, 0.527, 0.7733], ["Ge", 0.6617, 0.3518, 0.5957], ["O", 0.3484, 0.7603, 0.8157], ["O", 0.2163, 0.7504, 0.9107], ["O", 0.5387, 0.6238, 0.8278], ["O", 0.8298, 0.4823, 0.7887], ["O", 0.5107, 0.3366, 0.614], ["Ge", 0.4973, 0.795, 0.6535], ["Ge", 0.2181, 0.1439, 0.6618], ["O", 0.9924, 0.7451, 0.9536], ["Ge", 0.666, 0.7266, 0.8254], ["O", 0.6248, 0.8722, 0.843], ["Ge", 0.195, 0.9007, 0.5272], ["Ge", 0.8912, 0.9567, 0.919], ["O", 0.0632, 0.1781, 0.6727], ["Ge", 0.7171, 0.6322, 0.6262], ["O", 0.6085, 0.4444, 0.9448], ["O", 0.2172, 0.5036, 0.5074], ["O", 0.2141, 0.1366, 0.865], ["O", 0.5153, 0.4044, 0.7027], ["Ge", 0.8365, 0.3819, 0.4861], ["Ge", 0.3441, 0.6794, 0.7639], ["Al", 0.4619, 0.3814, 0.9408], ["O", 0.5913, 0.174, 0.6678], ["O", 0.4844, 0.6579, 0.7368], ["O", 0.1999, 0.9089, 0.4741], ["N", 0.8479, 0.9174, 0.973], ["O", 0.1468, 0.2463, 0.5261], ["O", 0.3703, 0.0111, 0.7961], ["Ge", 0.1237, 0.6648, 0.9424], ["O", 0.8016, 0.5379, 0.4965], ["Ge", 0.5707, 0.9717, 0.5702]]}, "definitions": "The barrier for holes is the channel's valence edge less the insulator's, and that for electrons is the insulator's conduction edge less the channel's. By our own rule, the glass's valence edge passes over one filled level for every 20 anions, which in oxides usually puts it 0.2 to 0.7 eV under the highest, and with nitrogen can put it further. Its conduction edge passes over up to as many empty levels that are spread over fewer than ten atoms.", "notes_on_the_results": {"why_null": "Most of this design's stacks have no gap, so charge can cross their interfaces and pin the line-up. The mean barriers are left null, as are those of each stack with no gap."}, "run_times": ["r²SCAN and HSE06 on the channel's crystal in our DFT code (8 atoms): 26 s on 16 vCPUs (Intel Xeon).", "melt, quench and vibrations of the glass with PET-MAD, 6 runs (117 atoms): 1,802 to 2,969 s each on 4 vCPUs (AMD EPYC, Intel Xeon).", "r²SCAN relaxation of the glass in our DFT code, 6 runs (117 atoms): 127 to 879 s each on 16 vCPUs (AMD EPYC, Intel Xeon).", "levels of the glass in our DFT code, once with HSE06 and twice with dielectric-dependent PBE0, 6 runs (117 atoms): 381 to 1,161 s each on 16 vCPUs (AMD EPYC, Intel Xeon).", "melt and quench of the insulator on the channel with PET-MAD, 10 runs (229 atoms): 546 to 2,068 s each on 16 vCPUs (AMD EPYC, Intel Xeon).", "r²SCAN relaxation of the stack in our DFT code, 10 runs (229 atoms): 94 to 533 s each on 16 vCPUs (AMD EPYC, Intel Xeon)."]}